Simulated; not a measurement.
{"formula": "Ti2FePdBi2", "space_group": "I-42d", "property": "magnetic ordering temperature, exchange couplings and magnons", "method": {"name": "r²SCAN linear response, with a classical Monte Carlo", "program": "The DFT code and UppASD 6.0.2", "known_error": "On insulators it came within a fifth of the measured ordering temperature for 10 of 16 in our first test, but within a quarter for only 3 of 11 in a second, where it gave 0.5 to 5 times the measured one."}, "notes": ["The spins are turned slightly, with all the electrons free to relax, and the energy is mapped on E = −Σ J e·e over pairs of unit vectors, so a positive J favours parallel spins.", "The response is on a k-mesh of 147 points, with 132 empty bands and a smearing of 0.05 eV.", "The Curie–Weiss temperature is much rougher than an ordering temperature, and can have the wrong sign where couplings compete.", "A coupling's neighbours are the number of such pairs that an atom of its first site has, on average.", "For Cr, Mn, Fe and Ni, r²SCAN's couplings are about 1.1 to 1.7 times too strong (judging by Alaei et al., arXiv:2504.15764). Classical spins order too low, which partly hides that in the temperature.", "The values leave out spin–orbit coupling.", "The remaining notes are on the crystal's structure and ground state.", "r²SCAN puts the magnetic metals Cr, Fe and Co too low in energy beside many of their compounds, so one that has been made can seem unstable, most of all where that element is among its competing phases.", "Without spin–orbit coupling, the gap in r²SCAN of a compound of Pb, Bi or Po can be far wider than the real one, as it is in PbTe and Bi₂Te₃.", "r²SCAN can choose the wrong magnetic order, or give one to a crystal that really has none."], "caution": "Some of these results are doubtful; see the notes after them.", "structure": {"cell": {"a": 6.231, "c": 12.333}, "sites": [["Ti", "8d", 0.2357, 0.25, 0.125], ["Fe", "4a", 0, 0, 0], ["Pd", "4b", 0, 0, 0.5], ["Bi", "8d", 0.7611, 0.25, 0.125]], "relaxed_in": "r²SCAN", "starting_structure": "a calculated one from the Open Quantum Materials Database"}, "values": {"mean_field_temperature_K": 1260, "curie_weiss_temperature_K": -3900, "model_keeps_the_order": true, "magnon_bandwidth_meV": 777, "mean_spins_with_what_they_induce_μB": {"Ti": 0.64, "Fe": 1.28}, "chief_couplings": [{"pair": "Ti–Fe", "distance_Å": 2.64, "neighbours": 2, "spins": "opposed", "J_meV": -157.7}, {"pair": "Ti–Fe", "distance_Å": 5.14, "neighbours": 2, "spins": "opposed", "J_meV": -18.8}, {"pair": "Ti–Fe", "distance_Å": 5.15, "neighbours": 2, "spins": "opposed", "J_meV": -18.8}, {"pair": "Ti–Ti", "distance_Å": 4.32, "neighbours": 4, "spins": "parallel", "J_meV": -15.8}, {"pair": "Ti–Ti", "distance_Å": 4.45, "neighbours": 4, "spins": "parallel", "J_meV": -10.7}, {"pair": "Fe–Fe", "distance_Å": 4.38, "neighbours": 4, "spins": "parallel", "J_meV": -70.4}, {"pair": "Fe–Fe", "distance_Å": 6.23, "neighbours": 4, "spins": "parallel", "J_meV": -28.2}]}, "ground_state": {"method": "r²SCAN", "program": "dft", "energy_above_hull_meV_per_atom": 46, "magnetic_order": "ferrimagnetic"}, "notes_on_the_results": {"notes": ["In this calculation it is an insulator, with a gap of 0.18 eV. That is judged on a k-mesh, between whose points so narrow a gap may close.", "All of one atom's couplings add up to: Ti +251, Fe +437 meV. In such a sum each counts as positive where it favours this order. The model fades them out between 7 and 14 Å, and each sum is of the faded ones, though the chief couplings are given whole. In the model, parallel spins lie 615 meV per spin above this order, with the structure held.", "In the model this order is stable against every small turn, so no spiral, canting or other order lies lower.", "Couplings that oppose this order cancel 49% of those that favour it. The Monte Carlo's figure is sensitive to errors in that share.", "The magnons are from linear spin-wave theory without anisotropy, and long waves travel at 170 km/s in the fastest direction and 83 in the slowest. The highest magnons lie above this calculation's gap of about 0.18 eV, though the theory assumes that they lie far below the electrons' own excitations. So their bandwidth may be far too high.", "With the same couplings, quantum spins that all had one S would have mean-field and Curie–Weiss temperatures (S + 1)/S times as large as these classical ones. But the model's moments differ in size, and if the real spins do too, no such factor holds."]}, "run_times": {"this_property": ["r²SCAN single point (12 atoms, 75 k-points, spin-polarised, light settings): 24 s on 4 vCPUs (AMD EPYC).", "r²SCAN single point with exchange couplings (12 atoms, 147 k-points, spin-polarised): 9.2 min on 16 vCPUs (AMD EPYC).", "UppASD, classical Heisenberg Monte Carlo temperature scan with the model's ground state and spin waves (6 spins and 858 couplings per cell, supercells of some thousands of spins): 23 s on 16 vCPUs (Intel Xeon).", "Together these used 2.6 vCPU-hours."]}}